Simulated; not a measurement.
{"material": "amorphous Hf₈₈Te₁₂ oxide", "nominal_atomic_percent": {"Hf": 29.33, "O": 66.67, "Te": 4.0}, "how_its_cells_were_made": "The learned potential PET-MAD-S 1.6 cooled 6 melts of about 99 atoms (starting temperature 4100 to 4500 K) at 89 to 99 K/ps, with its pressure corrected to DFT's, to 45% of their starting temperature, and then to 300 K in a few ps. VASP, in r²SCAN+rVV10 without spin, then relaxed each glass's atoms and volume at 0 K. Springs kept the hot anions from pairing. So fast a quench leaves more disorder than a real glass has, and the composition may really crystallise or unmix.", "cell": "Number 4 of 6. One cell's values scatter about the glass's.", "atoms_in_the_cell": {"Hf": 29, "O": 66, "Te": 4}, "structure": {"method": "A learned potential's quench, last relaxed in r²SCAN+rVV10 by our DFT code.", "cubic_cell_side_angstrom": 11.079, "positions_angstrom": {"Hf": [[6.4, 9.63, 4.04], [9.73, 8.49, 5.78], [4.67, 7.42, 6.83], [3.61, 5.4, 0.77], [8.73, 5.13, 4.4], [2.47, 3.27, 9.79], [10.42, 9.21, 8.97], [10.48, 1.12, 11.03], [3.97, 8.02, 3.37], [4.95, 1.6, 8.24], [2.41, 2.55, 6.45], [2.4, 10.97, 9.27], [6.44, 6.46, 1.82], [2.21, 6.48, 9.17], [7.18, 3.92, 11.01], [7.74, 9.82, 0.84], [8.49, 1.61, 2.72], [7.35, 10.26, 7.11], [10.74, 0.96, 7.39], [10.38, 4.18, 9.66], [2.83, 4.64, 3.94], [1.62, 7.81, 6.01], [0.8, 7.05, 2.9], [1.66, 8.79, 0.39], [6.06, 3.07, 5.39], [9.47, 6.84, 0.22], [0.02, 3.91, 2.26], [8.11, 1.98, 8.51], [3.93, 10.85, 5.66]], "O": [[6.7, 0.32, 8.61], [3.13, 9.02, 6.14], [0.78, 10.42, 8.18], [9.59, 6.05, 9.47], [4.32, 10.08, 3.83], [6.76, 6.59, 9.44], [9.12, 8.86, 10.49], [4.36, 6.16, 2.61], [9.92, 2.85, 8.06], [7.99, 9.29, 5.21], [1.84, 5.44, 2.19], [10.98, 7.8, 1.29], [7.2, 5.82, 3.5], [6.96, 2.28, 1.27], [4.42, 1.81, 6.11], [10.54, 5.65, 3.37], [7.32, 10.69, 2.67], [8.05, 5.45, 0.79], [8.94, 9.1, 7.62], [6.51, 2.52, 7.35], [0.59, 2.66, 10.45], [10.48, 2.04, 1.76], [5.97, 10.79, 5.72], [5.6, 4.7, 0.85], [3.56, 1.39, 10.02], [7.03, 2.09, 4.09], [1.48, 1.79, 8.13], [8.9, 2.7, 10.46], [10.62, 4.98, 0.52], [3.01, 3.51, 0.62], [6.08, 8.61, 7.65], [0.08, 7.99, 7.23], [10.98, 10.52, 5.8], [9.56, 0.63, 4.02], [2.71, 6.62, 7.16], [0.23, 8.19, 4.5], [2.28, 8.55, 2.32], [4.07, 7.66, 8.87], [9.24, 3.5, 3.25], [7.56, 4.19, 8.93], [0.77, 10.66, 10.88], [3.82, 11.0, 7.81], [5.07, 7.14, 0.27], [3.5, 5.1, 9.8], [2.15, 4.32, 5.75], [9.74, 0.37, 9.22], [1.11, 4.78, 8.98], [7.65, 4.37, 5.95], [5.79, 8.37, 2.52], [3.16, 9.63, 10.46], [2.44, 6.94, 0.08], [4.6, 3.89, 4.34], [7.96, 7.86, 1.36], [5.25, 7.89, 5.0], [9.01, 0.19, 0.99], [2.46, 6.77, 4.39], [0.23, 2.06, 5.69], [8.69, 0.78, 6.94], [5.88, 2.39, 10.08], [3.62, 3.13, 8.05], [9.19, 6.66, 5.59], [5.66, 5.7, 7.11], [1.52, 3.21, 3.37], [6.08, 10.86, 0.19], [2.3, 0.8, 5.28], [0.77, 7.99, 9.74]], "Te": [[0.35, 0.65, 4.36], [5.31, 1.44, 0.61], [5.64, 8.1, 9.83], [7.47, 5.69, 7.72]]}}, "density": {"method": "The volume that VASP's r²SCAN+rVV10 gave after the learned potential's quench.", "known_error": "It was 4% from the measured density (root mean square) in 45 oxide glasses and dense films.", "g_per_cm3": 8.23}, "thermal_conductivity": {"method": "Calculated by the harmonic theory of Allen and Feldman, in r²SCAN+rVV10 without spin, by our plane-wave PAW DFT code. That relaxed the cell's atoms again at its volume, to 0.003 eV/Å, and found its force constants by perturbation theory, at 500 eV and Γ. They were interpolated to 4×4×4 wavevectors, with the long-ranged forces of the Born charges. A mode's diffusivity sums its couplings to the others by the heat flux, and we gave that sum's delta function a Gaussian's standard deviation of 1.1 meV, which is four spacings of the lower half of the modes. The modes have Bose–Einstein statistics, and the structure is frozen at every temperature. Anharmonicity, the long free paths of sound waves, any electrons' heat and a film's interfaces are left out.", "known_error": "It usually reads low, and it failed its check on films. For about 55 bulk oxide glasses at room temperature, it gave a median 0.8 of the measured value, and 0.65 to 1.1 for eight in ten. About a quarter of those were measured as diffusivities, which we multiplied by our own heat capacities. For 19 oxide and nitride films the median was 0.8 too, but that range was 0.5 to 1.6, and it predicted the changes between one laboratory's films no better than assuming none. In–Zn and In–Ga–Zn oxides read 0.45 to 0.75, and no oxide of Hf or Zr could be checked. Other temperatures are nearly unchecked, and the cold values can be much lower still, as Si₃N₄'s was at 100 K.", "at_300_k_w_per_m_k": 0.716, "along_x_y_and_z_at_300_k_w_per_m_k": [0.798, 0.673, 0.676], "by_temperature_w_per_m_k": {"100 K": 0.361, "150 K": 0.489, "200 K": 0.588, "250 K": 0.662, "300 K": 0.716, "400 K": 0.785, "500 K": 0.824, "600 K": 0.848}}, "dielectric_response": {"method": "Perturbation theory in r²SCAN+rVV10 by our DFT code, on a shifted 2×2×2 mesh, with the ions' part from the harmonic modes at Γ. One soft mode can dominate that part in a cell.", "known_error": "These weren't themselves checked against measurements. In 356 oxide cells both constants were a median 2% above those of a method in VASP, whose static constant erred by about 25% against measured oxides. That one was 1.6 to 1.8 times too high for five of nine films with much La or Zr, and only 0.4 to 0.6 of the four highest measured constants, those of Nb₂O₅, SrTa₂O₆, LaLuO₃ and a bismuth borate.", "electronic_dielectric_constant": 4.1, "static_dielectric_constant": 16.4, "mean_born_charges_e": {"Hf": 4.91, "O": -2.41, "Te": 4.13}}, "run_times": ["r²SCAN+rVV10 relaxation, perturbation theory with a field and Allen–Feldman sums in our DFT code (99 atoms): 835 s on 16 vCPUs (AMD EPYC)."]}